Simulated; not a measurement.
{"material": "amorphous SiO₂/largely crystalline HfO₂ with an oxide layer of 75% Ge and 25% B", "family": "dipole layers between amorphous silica and largely crystalline hafnia", "design": {"dopant": "Ge", "codopant": "B", "share": 25}, "added_cations_1e14_per_cm2": {"B": 1.81, "Ge": 5.44}, "method": "Learned potentials made this structure. NEP89 quenched the two films, and PET-MAD relaxed them, and then, with every mass set to 25 u, melted the middle of the stack at 5000 K, held it at 3200 K for 4.5 ps, cooled it to 1400 K in 9 ps and then to 100 K, and relaxed it. r²SCAN at 500 eV (PAW, Γ point, dipole correction) then relaxed it for up to 12 steps, towards 0.12 eV/Å. Atoms tagged 0 stayed where the potentials put them, and those tagged 2 moved as one body. The undoped stacks' and crystalline oxides' values were calculated beforehand in the DFT code, with the same PAW files. A threshold shift is the vacuum step of a blank, which is the same stack with a layer of HfO₂, less this stack's.", "check_against_measurements": "This method missed its check: for six elements, differences between mean shifts were 0.32 V off, where 0.25 was allowed and predicting no change gives 0.44. That supports a large change's direction, and not its size. The other quantities are unchecked. No measured shift was compared for B. No measured shift was compared for Ge.", "limits": "There is no silicon channel, gate metal or fixed charge, and the layer was put at the interface by hand. The potentials have no explicit long-range electrostatics. PET-MAD's energies favour large dipoles more than r²SCAN's do, so it probably exaggerates differences between layers. The slab's free faces can set its gap. The melt's height is fixed by an assumed volume for each oxide, which the added thickness mostly repeats.", "note": "This is one small glass. Its step scatters from glass to glass by 0.6 to 1.2 V, depending on the layer, so only the mean of many is a prediction. A state's shares are as the DFT code divides it among the atoms, and another division would give other shares.", "zero_of_the_shifts": "The blank only adds HfO₂ to HfO₂, which should shift nothing, yet its vacuum step lies 0.26 ± 0.05 V from that of the stack with no layer, for an unknown cause. So the zero of these shifts is unsure by about that much, and those from the blank were mostly more negative than the measured ones. This layer's mean shift is negative from the blank and positive from the stack with no layer, so the calculation doesn't show which way it moves a threshold.", "threshold_shift_of_all_cells_V": {"mean": -0.161, "standard_error": 0.087, "cells": 124, "mean_from_the_stack_with_no_layer": 0.099}, "r2SCAN": {"vacuum_step_hafnia_less_silica_eV": -0.674, "slab_gap_eV": 4.012, "highest_filled_state_shares": {"Si": 0.0, "O": 0.95, "Hf": 0.05, "B": 0.0, "Ge": 0.0}, "lowest_empty_state_shares": {"Si": 0.04, "O": 0.5, "Hf": 0.37, "B": 0.0, "Ge": 0.1}, "threshold_shift_V": -1.243, "largest_force_left_eV_per_angstrom": 0.068, "dopants": {"B": {"effective_coordination_number": 2.97, "oxygen_bond_angstrom": 1.369, "share_of_its_oxygens_on_Si": 0.0, "share_of_its_oxygens_on_Hf": 0.67}, "Ge": {"effective_coordination_number": 3.97, "oxygen_bond_angstrom": 1.749, "share_of_its_oxygens_on_Si": 0.41, "share_of_its_oxygens_on_Hf": 0.41}}, "Si_O_Si_bridges": 43, "oxygens_on_one_Si": 10, "O_O_bonds": 0}, "structure_from_the_learned_potentials": {"cell_angstrom": [10.5, 10.5, 29.0], "elements": "Si Si O O Si O Si O O O O O Si O O O Si O O O O Si O O Si O O O O O Si O O O O O O Si O O Si O O O Si O O O O O O Si O Si O O O Si O Si Si O Si Si Si Si Si O Si O Si O O O O Hf O Hf O O Hf O O Hf Hf Hf O Hf Hf O Hf O O O O O O O O Hf Hf O O O Hf Hf O Hf O O O O O Hf O O Hf Hf O O O Hf O O O O O Hf O O O Hf Hf O O O O Hf Hf Hf O O O O O B Ge O O O Ge O O O O B O O Ge O Ge Ge O Ge O O O", "tags": "11101100101010010100111100111001100011101110011100100000011110100000011022212222111112112111122221212221221222112112221111211121112221221121212111111111111111111111111", "positions_angstrom": [[0.247, 8.655, 13.618], [0.829, 4.887, 11.381], [9.336, 7.526, 10.134], [8.092, 8.083, 7.802], [0.183, 2.749, 9.116], [6.659, 8.132, 11.718], [3.524, 4.917, 7.827], [3.116, 3.634, 6.883], [3.867, 10.363, 11.031], [4.098, 6.416, 5.335], [2.907, 2.174, 10.645], [0.769, 2.7, 5.906], [1.274, 0.989, 13.364], [2.774, 8.664, 6.305], [2.64, 6.227, 7.468], [7.764, 1.56, 9.64], [5.498, 5.743, 5.968], [0.28, 4.075, 10.077], [1.29, 6.825, 5.38], [4.812, 10.078, 5.899], [2.328, 8.549, 10.164], [3.31, 3.726, 10.783], [1.263, 6.396, 11.01], [10.31, 4.738, 12.64], [6.309, 0.128, 6.094], [5.06, 5.32, 7.474], [3.909, 7.23, 11.736], [2.247, 4.274, 11.85], [3.308, 4.531, 9.382], [6.863, 2.955, 7.537], [2.055, 2.389, 6.862], [5.366, 2.095, 9.574], [1.579, 8.167, 12.83], [10.346, 6.828, 7.721], [1.585, 2.335, 8.421], [8.13, 5.674, 8.815], [8.077, 5.857, 11.599], [8.865, 0.93, 10.62], [6.327, 3.895, 15.878], [6.619, 6.899, 5.912], [2.823, 0.917, 11.626], [10.228, 1.466, 9.958], [5.885, 6.102, 10.244], [3.594, 10.123, 8.334], [2.75, 7.057, 6.074], [8.565, 6.144, 14.401], [7.129, 3.797, 10.511], [6.24, 1.817, 12.177], [6.418, 1.572, 5.334], [9.166, 7.465, 5.48], [8.524, 9.881, 10.538], [3.431, 10.082, 6.728], [10.021, 4.987, 5.969], [7.791, 7.989, 6.194], [2.642, 0.963, 6.364], [6.151, 4.342, 5.36], [6.517, 0.387, 7.679], [2.292, 7.56, 11.466], [0.593, 2.338, 13.824], [3.669, 9.382, 9.749], [5.906, 2.817, 10.947], [9.66, 3.036, 7.89], [7.318, 5.356, 10.207], [9.029, 7.041, 8.641], [10.364, 6.546, 6.11], [6.956, 3.012, 5.904], [6.589, 1.735, 8.564], [8.534, 3.008, 5.507], [9.867, 3.431, 6.315], [9.883, 3.844, 15.647], [5.354, 7.465, 10.937], [7.341, 9.453, 5.641], [6.036, 7.38, 23.66], [8.428, 9.129, 21.652], [3.228, 0.379, 23.607], [8.599, 2.035, 19.463], [5.706, 2.13, 21.848], [9.845, 0.376, 22.138], [6.035, 0.38, 23.66], [3.178, 9.131, 21.65], [6.121, 6.247, 18.483], [2.444, 3.868, 16.392], [9.432, 3.782, 20.193], [8.116, 3.832, 16.772], [1.028, 2.934, 17.422], [7.179, 9.129, 23.237], [9.645, 3.23, 18.03], [3.492, 2.105, 19.545], [4.594, 7.38, 22.133], [0.572, 10.221, 14.162], [8.851, 9.168, 19.338], [1.694, 5.05, 14.49], [2.236, 7.464, 19.562], [5.706, 5.629, 21.848], [3.178, 2.131, 21.65], [0.786, 0.376, 23.663], [3.178, 5.633, 21.651], [6.436, 6.504, 16.42], [8.476, 3.881, 23.612], [2.927, 5.624, 19.459], [1.931, 5.627, 23.238], [6.035, 3.881, 23.661], [0.456, 9.128, 21.85], [9.096, 9.587, 17.293], [7.18, 5.629, 23.238], [1.931, 2.127, 23.238], [1.116, 9.098, 18.256], [7.18, 2.129, 23.238], [0.786, 3.878, 23.666], [3.226, 3.879, 23.606], [7.502, 1.172, 14.808], [10.407, 8.147, 15.167], [8.427, 2.131, 21.653], [8.482, 7.392, 15.873], [3.594, 1.51, 17.591], [3.227, 7.38, 23.609], [9.843, 7.377, 22.138], [4.594, 3.881, 22.134], [4.604, 0.467, 20.05], [5.502, 10.044, 17.268], [2.633, 9.778, 15.974], [9.696, 5.464, 19.113], [0.455, 5.628, 21.851], [3.835, 5.489, 15.25], [9.635, 7.346, 19.909], [9.13, 6.028, 17.256], [0.455, 2.128, 21.853], [0.648, 9.805, 16.442], [5.084, 7.381, 19.977], [9.736, 0.469, 19.904], [0.787, 7.377, 23.663], [1.932, 9.126, 23.237], [9.843, 3.877, 22.139], [7.155, 8.055, 18.638], [8.476, 7.38, 23.612], [8.477, 0.378, 23.61], [7.27, 10.49, 19.404], [5.565, 9.302, 19.396], [4.595, 0.381, 22.135], [7.354, 0.078, 16.484], [5.706, 9.13, 21.847], [7.656, 1.936, 17.56], [8.427, 5.632, 21.653], [4.17, 3.91, 19.968], [1.625, 2.354, 19.192], [2.678, 4.766, 15.415], [7.663, 5.278, 13.207], [2.928, 1.177, 13.268], [6.001, 5.636, 13.637], [9.379, 8.475, 12.789], [8.388, 8.372, 11.35], [0.553, 1.2, 16.626], [1.137, 5.035, 18.734], [4.75, 3.802, 11.478], [7.404, 8.948, 15.413], [2.245, 8.569, 18.819], [8.886, 1.344, 12.198], [4.271, 5.773, 18.05], [7.623, 1.925, 13.256], [7.427, 4.716, 18.585], [3.743, 10.361, 17.139], [5.548, 5.352, 15.329], [8.013, 3.603, 13.551], [0.301, 4.03, 14.185], [3.5, 9.164, 18.505], [4.975, 8.443, 9.701], [1.236, 0.472, 11.8]]}, "structure_after_r2SCAN": {"cell_angstrom": [10.5, 10.5, 29.0], "elements": "Si Si O O Si O Si O O O O O Si O O O Si O O O O Si O O Si O O O O O Si O O O O O O Si O O Si O O O Si O O O O O O Si O Si O O O Si O Si Si O Si Si Si Si Si O Si O Si O O O O Hf O Hf O O Hf O O Hf Hf Hf O Hf Hf O Hf O O O O O O O O Hf Hf O O O Hf Hf O Hf O O O O O Hf O O Hf Hf O O O Hf O O O O O Hf O O O Hf Hf O O O O Hf Hf Hf O O O O O B Ge O O O Ge O O O O B O O Ge O Ge Ge O Ge O O O", "tags": "11101100101010010100111100111001100011101110011100100000011110100000011022212222111112112111122221212221221222112112221111211121112221221121212111111111111111111111111", "positions_angstrom": [[0.377, 8.645, 13.57], [0.884, 4.888, 11.318], [9.404, 7.539, 10.107], [8.092, 8.083, 7.802], [0.186, 2.761, 9.108], [6.746, 8.135, 11.685], [3.524, 4.917, 7.827], [3.116, 3.634, 6.883], [3.997, 10.321, 11.001], [4.098, 6.416, 5.335], [3.021, 2.124, 10.568], [0.769, 2.7, 5.906], [1.385, 0.984, 13.276], [2.774, 8.664, 6.305], [2.64, 6.227, 7.468], [7.793, 1.549, 9.608], [5.498, 5.743, 5.968], [0.271, 4.112, 10.027], [1.29, 6.825, 5.38], [4.812, 10.078, 5.899], [2.419, 8.525, 10.127], [3.361, 3.683, 10.748], [1.384, 6.372, 10.957], [10.404, 4.786, 12.609], [6.309, 0.128, 6.094], [5.06, 5.32, 7.474], [4.004, 7.228, 11.712], [2.247, 4.171, 11.784], [3.332, 4.532, 9.376], [6.863, 2.955, 7.537], [2.055, 2.389, 6.862], [5.416, 2.118, 9.61], [1.699, 8.158, 12.776], [10.346, 6.828, 7.721], [1.585, 2.335, 8.421], [8.13, 5.674, 8.815], [8.211, 5.868, 11.567], [8.893, 0.929, 10.594], [6.542, 3.99, 15.893], [6.619, 6.899, 5.912], [2.943, 0.882, 11.565], [10.261, 1.482, 9.961], [5.949, 6.072, 10.273], [3.594, 10.123, 8.334], [2.75, 7.057, 6.074], [8.772, 6.159, 14.381], [7.207, 3.791, 10.57], [6.305, 1.872, 12.237], [6.418, 1.572, 5.334], [9.166, 7.465, 5.48], [8.578, 9.878, 10.516], [3.431, 10.082, 6.728], [10.021, 4.987, 5.969], [7.791, 7.989, 6.194], [2.642, 0.963, 6.364], [6.151, 4.342, 5.36], [6.517, 0.387, 7.679], [2.395, 7.541, 11.427], [0.691, 2.344, 13.673], [3.759, 9.348, 9.72], [5.961, 2.839, 10.987], [9.66, 3.036, 7.89], [7.386, 5.346, 10.234], [9.029, 7.041, 8.641], [10.364, 6.546, 6.11], [6.956, 3.012, 5.904], [6.589, 1.735, 8.564], [8.534, 3.008, 5.507], [9.867, 3.431, 6.315], [10.199, 3.854, 15.578], [5.444, 7.458, 10.921], [7.341, 9.453, 5.641], [6.464, 7.325, 23.477], [8.856, 9.074, 21.47], [3.656, 0.324, 23.425], [8.961, 1.993, 19.32], [6.134, 2.075, 21.666], [10.273, 0.321, 21.955], [6.463, 0.325, 23.478], [3.606, 9.076, 21.468], [6.429, 6.174, 18.353], [2.752, 3.818, 16.154], [9.872, 3.709, 20.019], [8.389, 3.786, 16.656], [1.34, 2.97, 17.267], [7.607, 9.074, 23.055], [9.937, 3.139, 17.864], [3.927, 2.072, 19.352], [5.022, 7.325, 21.951], [0.711, 10.221, 14.095], [9.252, 9.107, 19.191], [1.934, 5.07, 14.325], [2.608, 7.376, 19.423], [6.134, 5.574, 21.665], [3.606, 2.076, 21.468], [1.214, 0.322, 23.481], [3.606, 5.578, 21.468], [6.641, 6.593, 16.312], [8.904, 3.826, 23.429], [3.217, 5.518, 19.3], [2.359, 5.572, 23.056], [6.463, 3.826, 23.479], [0.884, 9.073, 21.668], [9.446, 9.567, 17.159], [7.608, 5.574, 23.056], [2.359, 2.072, 23.055], [1.453, 9.037, 18.156], [7.608, 2.074, 23.056], [1.214, 3.823, 23.483], [3.654, 3.825, 23.424], [7.684, 1.24, 14.823], [10.64, 8.112, 15.105], [8.855, 2.076, 21.471], [8.694, 7.412, 15.859], [4.006, 1.425, 17.424], [3.655, 7.325, 23.427], [10.271, 7.322, 21.956], [5.022, 3.826, 21.951], [5.021, 0.415, 19.871], [5.826, 9.925, 17.129], [2.943, 9.691, 15.836], [9.976, 5.424, 18.983], [0.883, 5.573, 21.669], [4.046, 5.586, 15.127], [10.044, 7.302, 19.753], [9.372, 5.964, 17.144], [0.883, 2.073, 21.67], [0.974, 9.77, 16.346], [5.482, 7.336, 19.81], [10.114, 0.427, 19.728], [1.215, 7.322, 23.48], [2.36, 9.071, 23.054], [10.271, 3.822, 21.956], [7.56, 7.965, 18.444], [8.904, 7.325, 23.43], [8.905, 0.323, 23.428], [7.649, 10.411, 19.177], [5.938, 9.245, 19.217], [5.023, 0.326, 21.952], [7.659, 0.061, 16.445], [6.134, 9.076, 21.665], [7.904, 1.931, 17.481], [8.855, 5.577, 21.47], [4.611, 3.868, 19.781], [2.083, 2.461, 19.007], [2.932, 4.79, 15.239], [7.886, 5.283, 13.193], [3.035, 1.18, 13.194], [6.211, 5.628, 13.572], [9.503, 8.48, 12.75], [8.475, 8.376, 11.339], [0.955, 1.168, 16.54], [1.412, 5.025, 18.493], [4.779, 3.809, 11.48], [7.722, 9.0, 15.288], [2.594, 8.494, 18.693], [8.936, 1.341, 12.166], [4.56, 5.732, 17.91], [7.735, 1.956, 13.262], [7.753, 4.657, 18.503], [4.068, 10.268, 16.988], [5.754, 5.408, 15.268], [8.202, 3.608, 13.587], [0.534, 4.046, 14.086], [3.833, 9.105, 18.375], [5.06, 8.403, 9.65], [1.359, 0.435, 11.72]]}, "run_times": ["melt and quench of 2 cells with the learned potential PET-MAD, 64 runs (167 atoms): 2,628 to 5,734 s each on 4 vCPUs (AMD EPYC, Intel Xeon).", "r²SCAN relaxation, 127 runs (167 atoms): 89 to 947 s each on 16 vCPUs (AMD EPYC, Intel Xeon).", "HSE06 single point, 4 runs (167 atoms): 550 to 1,149 s each on 16 vCPUs (AMD EPYC, Intel Xeon)."]}